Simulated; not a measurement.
{"formula": "CsGeCl3", "space_group": "R3m", "property": "spontaneous polarisation and its reversal", "method": {"name": "r²SCAN+rVV10, by the Berry phase along a path from a relaxed non-polar structure, at 0 K", "program": "The DFT code, with our own scripts for that structure, the path, the branch and the barrier", "known_error": "In our tests on 22 ferroelectric phases, the polarisation at 0 K was typically 28% from the one measured at finite temperature and usually too high, by half or more in all five with barriers under 5 meV per atom. At worst it was 6.6 times the measured one in SrBi₂Ta₂O₉ and 3.5 times in Sn₂P₂S₆, or 1.9 and 2.3 times other published values, which we took up only after seeing those misses. No measurement tests the barrier or the field."}, "notes": ["The polarisation is the change from the reference, a non-polar structure halfway to the reversed crystal, on the one branch that the Berry phase follows over 5 points of a path from there to the crystal, which are interpolated and not relaxed. It is the charge that this route carries, and one that moves other atoms, or turns whole molecules, can give another size or the opposite sign.", "The reference was relaxed with its symmetry held, and is given with its own axes, origin and order of sites.", "The shifts of the crystal's sites run from the reference to the crystal, and are measured from the mean of the Cl atoms.", "The reference is the top of the path. Another route could be easier.", "The ideal field comes from the path's steepest slope of the energy against the polarisation, with the whole crystal turning over at once. Real crystals switch at far lower fields, by moving the walls between domains, if they don't break down first.", "References were sought only in the crystal's primitive cell. An antipolar order that needs a larger cell wasn't tried, and could lie far lower, even below the crystal.", "The remaining notes are on the crystal's structure and ground state.", "The gap of a halide in r²SCAN+rVV10 is typically 25 to 35% too narrow, by our tests."], "structure": {"cell": {"a": 7.573, "c": 9.294}, "sites": [["Cs", "3a", 0, 0, 0], ["Ge", "3a", 0, 0, 0.4859], ["Cl", "9b", 0.1534, 0.8466, 0.3485]], "relaxed_in": "r²SCAN+rVV10", "starting_structure": "a calculated one from the Materials Project"}, "values": {"spontaneous_polarisation_μC_per_cm2": 22.5, "switching_barrier_upper_bound_meV_per_atom": 19.7, "polar_well_depth_upper_bound_meV_per_atom": 19.7, "ideal_switching_field_upper_bound_MV_per_cm": 7.4, "its_components_along_the_axes_μC_per_cm2": {"c": -22.5}, "quanta_between_branches_μC_per_cm2": {"c": 96.8}, "shifts_along_the_polarisation_Å": {"Cs": 0.14, "Ge": 0.27, "Cl": 0.0}, "reference_band_gap_eV": 0.85, "reference_energy_above_the_crystal_meV_per_atom": 19.7, "reference_structure": {"space_group": "Pm-3m", "cell": {"a": 5.235}, "sites": [["Cs", "1a", 0, 0, 0], ["Ge", "1b", 0.5, 0.5, 0.5], ["Cl", "3c", 0, 0.5, 0.5]]}}, "measured": ["Measured: spontaneous polarisation 15 μC/cm² (perovskite, 298 K, may be a minimum value from hysteresis loops)."], "ground_state": {"method": "r²SCAN+rVV10", "program": "dft", "energy_above_hull_meV_per_atom": 0, "magnetic_order": "none"}, "notes_on_the_results": {"notes": ["The path has a gap at every point that was calculated."]}, "run_times": {"this_property": ["r²SCAN+rVV10 relaxation, 2 runs (5 atoms): 8 s (54 k-points, 5 steps) and 8 s (128 k-points, 4 steps) on 4 vCPUs (AMD EPYC).", "r²SCAN+rVV10 single point (5 atoms, 256 k-points): 6 s on 4 vCPUs (AMD EPYC).", "r²SCAN+rVV10 single point with band energies, 2 runs (5 atoms, 256 k-points): 4 s (bands at 2 k-points) and 7 s (bands at 44 k-points) on 4 vCPUs (AMD EPYC).", "r²SCAN+rVV10 single point with Berry-phase polarisation, 5 runs (5 atoms, 9×9×9 k-mesh): 9 to 15 s each on 4 vCPUs (AMD EPYC), summing to 65 s.", "Together these used 6.5 vCPU-minutes."]}}